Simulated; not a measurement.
{"formula": "Gd2YPt2CuIn3", "space_group": "Amm2", "property": "relaxed structure and formation energy", "method": {"name": "r²SCAN", "program": "dft", "known_error": "On alloys and other crystals with few anions or none in our tests, it missed measured formation enthalpies by 0.05 eV per atom and volumes by 1.5% on average. Its competing phases and elements may have used any of our builds. Put on one zero, their energies agreed within 0.13 meV per atom in nine of ten, but about one magnetic run in fifty ended in another state."}, "notes": ["A learned potential took the relaxation's first steps, and DFT finished it. No distortion of lower symmetry was looked for, except any that an order of spins or orbitals brings, so the crystal may be unstable against one.", "The values with spin–orbit coupling rest on a further run, with no atom moved and the spins started along c. All the others leave it out.", "The hull is built from a list of measured and predicted phases of these elements, in the same method. Most of those were relaxed by a learned potential and then loosely by DFT, which in a few left the potential's cell as it was.", "In our tests the cohesive energies of 22 transition metals missed by 0.4 eV per atom on average, and a compound carries its elements' errors in proportion.", "The states at the Fermi level are averaged over about 0.1 eV.", "A label such as In1 counts that element's sites, in the structure's order.", "Our list of phases has no other structure of this formula, so none was compared.", "r²SCAN can choose the wrong magnetic order in a metal."], "values": {"formation_energy_eV_per_atom": -0.918, "energy_above_hull_meV_per_atom": 0, "cohesive_energy_eV_per_atom": 4.76, "band_gap_eV": 0.0, "states_at_fermi_level_per_eV_per_atom": 0.56, "unenhanced_sommerfeld_coefficient_mJ_per_K2_per_mol_of_atoms": 1.33, "density_g_per_cm3": 10.28, "volume_Å3_per_atom": 21.58, "magnetic_order": "antiferromagnetic", "kind_of_order_is_decided_in_this_method": true, "net_moment_μB_per_formula_unit": 0.0, "formation_energy_with_spin_orbit_eV_per_atom": -0.911, "band_gap_with_spin_orbit_eV": 0.0, "states_at_fermi_level_with_spin_orbit_per_eV_per_atom": 0.52, "dimensions_of_bonding": 3, "is_polar": true, "nearest_neighbours_Å": {"Cu–In": 2.7, "Pt–In": 2.92, "Gd–Pt": 2.99, "Y–Pt": 3.0}, "neighbours": {"Gd": "4 Pt (2 at 2.99 and 2 at 3.00 Å), 1 Cu at 3.17 Å and 6 In (2 at 3.21, 2 at 3.36 and 2 at 3.37 Å)", "Y": "4 Pt at 3.00 Å, 1 Cu at 3.16 Å and 6 In (2 at 3.21 and 4 at 3.35 Å)", "Pt": "3 In (2 at 2.92 and 1 at 2.94 Å), 4 Gd (2 at 2.99 and 2 at 3.00 Å) and 2 Y at 3.00 Å", "Cu": "6 In at 2.70 Å, 1 Y at 3.16 Å and 2 Gd at 3.17 Å", "In1": "2 Cu at 2.70 Å, 2 Pt at 2.92 Å, 2 Y at 3.21 Å, 2 In at 3.30 Å and 4 Gd at 3.37 Å", "In2": "2 Cu at 2.70 Å, 2 Pt at 2.92 and 2.94 Å, 4 Gd (2 at 3.21 and 2 at 3.36 Å), 2 In at 3.29 and 3.30 Å and 2 Y at 3.35 Å"}, "shortest_distances_of_other_pairs_Å": {"Gd–Gd": 3.83, "Y–Y": 3.83, "Pt–Pt": 3.83, "Cu–Cu": 3.83, "Gd–Y": 3.99}, "lowest_mixture_of_other_formulas": [{"formula": "Y3Pt2CuIn3", "space_group": "P-62m", "share_of_atoms": 0.333, "formation_energy_eV_per_atom": -0.95, "structure_is_by_analogy": true}, {"formula": "GdPtIn", "space_group": "P-62m", "share_of_atoms": 0.296, "formation_energy_eV_per_atom": -1.084, "structure_is_from": "the Materials Project"}, {"formula": "Gd11Pt4In9", "space_group": "Cmmm", "share_of_atoms": 0.148, "formation_energy_eV_per_atom": -0.875, "structure_is_by_analogy": true}, {"formula": "GdCu4In", "space_group": "F-43m", "share_of_atoms": 0.111, "formation_energy_eV_per_atom": -0.275, "structure_is_from": "the Materials Project"}, {"formula": "Gd3Pt2In4", "space_group": "P-6", "share_of_atoms": 0.111, "formation_energy_eV_per_atom": -0.923, "structure_is_from": "OQMD"}], "energy_above_that_mixture_meV_per_atom": -18}, "structure": {"cell": {"a": 3.832, "b": 13.267, "c": 7.639}, "sites": [["Gd", "4d", 0, 0.2072, 0], ["Y", "2a", 0, 0, 0.3796], ["Pt", "4e", 0.5, 0.1664, 0.2928], ["Cu", "2a", 0, 0, 0.7926], ["In", "2b", 0.5, 0, 0.0425], ["In", "4e", 0.5, 0.1242, 0.6681]], "relaxed_in": "r²SCAN", "before_relaxation": {"source": "a calculated one from the Open Quantum Materials Database", "space_group": "Amm2", "cell": {"a": 3.864, "b": 13.3, "c": 7.671}, "sites": [["Gd", "4d", 0, 0.2061, 0], ["Y", "2a", 0, 0, 0.3828], ["Pt", "4e", 0.5, 0.1666, 0.2939], ["Cu", "2a", 0, 0, 0.7941], ["In", "2b", 0.5, 0, 0.0451], ["In", "4e", 0.5, 0.1249, 0.6685]]}}, "notes_on_the_results": {"notes": ["The formation energy is relative to ferromagnetic hcp Gd, hcp Y (ferromagnetic in r²SCAN, unlike the real metal; the moments lower that metal by about 40 meV per Y atom), fcc Pt, fcc Cu and tetragonal In."]}, "run_times": {"relaxation_and_ground_state": ["The learned potential PET-OMat, first guess at the structure, which DFT may not use (9 atoms): 12 s on 4 vCPUs (AMD EPYC).", "r²SCAN single point, 5 runs (9 atoms, spin-polarised): from 34 s (54 k-points) to 76 s (288 k-points, light settings) on 4 vCPUs (Intel Xeon), summing to 4.3 min.", "r²SCAN single point, 17 runs (spin-polarised): from 10 s (9 atoms, 168 k-points, light settings) to 9.4 min (36 atoms, 168 k-points) on 16 vCPUs, summing to 30 min.", "r²SCAN relaxation, 5 runs (spin-polarised): from 73 s (9 atoms, 672 k-points, 4 steps) to 5.8 min (18 atoms, 336 k-points, 5 steps) on 16 vCPUs (Intel Xeon), summing to 12 min.", "r²SCAN relaxation (36 atoms, 168 k-points, spin-polarised, 5 steps): 41 min on 32 vCPUs (Intel Xeon).", "r²SCAN single point with band energies (18 atoms, 336 k-points, bands at 102 k-points, spin-polarised): 3.9 min on 16 vCPUs (Intel Xeon).", "r²SCAN single point with density of states (18 atoms, 4×4×4 k-mesh, 8×8×8 k-mesh for the density of states, spin-polarised): 70 s on 16 vCPUs (Intel Xeon).", "r²SCAN+SOC single point with density of states (18 atoms, 4×4×4 k-mesh, 8×8×8 k-mesh for the density of states): 94 s on 16 vCPUs (AMD EPYC).", "Together these used 35 vCPU-hours."]}}